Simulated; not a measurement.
{"formula": "Ag2Ti4O9", "space_group": "C2/m", "property": "point defect", "of": {"defect": "interstitial Ag"}, "method": {"name": "r²SCAN supercell at one k-point, searched from several starting structures in PBEsol, relaxed in VASP, given its energies by single points in our DFT code, corrected for its size, and set against HSE06's band edges", "program": "VASP 6.6.1 for the supercells' structures, with our DFT code for their energies, our DFT code for the band edges and the permittivity, and pydefect 0.10.1 for the correction", "known_error": "This sort of defect wasn't checked systematically, but donors' levels deeper than 0.1 eV were 0.4 eV from measured ones on average, and anion vacancies' 0.6 eV; formation energies were 0.5 eV off for Schottky and Frenkel pairs, nearly all in halides, and a like calculation of neutral oxygen vacancies was 0.8 eV off. All those tests but the oxygen vacancies' had VASP's energies for the supercells, and not our DFT code's. The cells weren't relaxed again in our DFT code, which would usually change the energies only slightly."}, "notes": ["Charges from +3 to −1 were calculated, in a supercell of 90 atoms whose images lie 10.4 Å apart. There, at one mean-value k-point, away from Γ, VASP relaxed ten defect structures with PBEsol, and then, with r²SCAN, the best at each charge that the defect held. A relaxation stops, often at its first step in the second functional, once it is predicted to gain under 4 meV more in the first or 8 meV in the second, and that gain is counted. One that runs out of steps may have up to 50 meV left. The size correction (after Kumagai and Oba) uses a static permittivity of 14 to 24 by axis.", "By these energies the crystal can't form from O₂ at 1000 K and 1 bar (−1.10 eV for O), so, of the growths that its competing phases allow, the one that needs the least of that gas is taken, whether or not it is the best. These energies put the crystal 20 meV per atom above its competing phases of other formulas, which is within the functional's error, so it is taken as level with them, which narrows the chemical potentials' range or fixes them. From its element at 0 K, whatever else that would form, it costs 0.07 eV less.", "Where Ag has a partly filled d or f shell, its levels are less sure, since r²SCAN misplaces such a shell.", "The remaining notes are on the crystal's structure and ground state.", "r²SCAN puts Cu's and Ag's filled d levels too high, so such a compound's gap is typically 0.8 to 1.5 eV too narrow, and can close."], "caution": "Some of these results are doubtful; see the notes after them.", "values": {"host_band_gap_eV": 3.17, "stable_charges": [1, 0], "transition_levels": [{"charges": "+1/0", "above_valence_band_eV": 3.05, "below_conduction_band_eV": 0.12, "kind": "shallow donor"}], "formation_energy_with_fermi_level_at_valence_band_top_eV": {"+3": -0.05, "+1": -1.0, "0": 2.05}, "formation_energy_with_fermi_level_in_mid_gap_eV": 0.59, "growth_for_these_energies": {"chemical_potentials_from_elements_at_0_K_eV": {"Ag": -0.07}, "in_equilibrium_with": ["the phases into which the crystal would decompose, in its place", "solid TiO₂ from the Materials Project", "solid Ag₃O from the Materials Project"]}}, "structure": {"cell": {"a": 17.57, "b": 3.721, "c": 12.132, "beta": 110.14}, "sites": [["Ag", "4i", 0.0187, 0, 0.3801], ["Ag", "4i", 0.0597, 0, 0.1585], ["Ti", "4i", 0.2564, 0, 0.8363], ["Ti", "4i", 0.3017, 0, 0.6086], ["Ti", "4i", 0.3454, 0, 0.3821], ["Ti", "4i", 0.3853, 0, 0.1445], ["O", "4i", 0.1439, 0, 0.8436], ["O", "4i", 0.1873, 0, 0.6332], ["O", "4i", 0.229, 0, 0.4209], ["O", "4i", 0.2709, 0, 0.2057], ["O", "4i", 0.3188, 0, 0.9817], ["O", "4i", 0.3437, 0, 0.7665], ["O", "4i", 0.3881, 0, 0.5509], ["O", "4i", 0.4306, 0, 0.3354], ["O", "4i", 0.4813, 0, 0.1366]], "relaxed_in": "r²SCAN", "starting_structure": "a calculated one from the Materials Cloud three-dimensional crystals database, as copied in the data set Massive Atomic Diversity"}, "ground_state": {"method": "r²SCAN", "program": "our DFT code", "energy_above_hull_meV_per_atom": 20, "magnetic_order": "none"}, "notes_on_the_results": {"notes": ["Aligned by the mean electrostatic potential, HSE06's valence-band top lies 0.68 eV below r²SCAN's, and its conduction-band bottom 0.56 eV above r²SCAN's, whose gap is 1.93 eV with the supercell's settings. Unless it is said below, a deep level stays put while those edges move, so its depth changes by that edge's shift.", "The formation energies and levels are from single points in our DFT code with r²SCAN, at the same k-point, on the structures that VASP relaxed: the perfect cell's and the defect's at charges of +3, +1 and −1, and also as the trapped electron distorts it. The elements' energies are our DFT code's too, as the chemical potentials are. The structures, the spins, the orbitals that decide which states count and the band masses are VASP's. So are r²SCAN's own gap and band edges above, and the energy by which the perfect crystal traps a carrier, which therefore compares only roughly with the energies here. Any other structure's energy is VASP's, plus the two codes' difference at the nearest of those charges.", "The level (+1/0) is shallow: no deeper state of its electron was found by a search that began in PBEsol, and a hydrogen-like model with a calculated band mass of 3.2 free-electron masses binds it by roughly 0.12 eV.", "At a charge of +1, it has 2 O at 2.04 Å.", "With the Fermi level at the valence-band top, the formation energy is 6.10 eV at a charge of −1. By these runs that charge is never stable, and in a larger cell the defect may not keep it.", "With the Fermi level less than 1.00 eV above the valence-band top its energy is below zero, so it would form until it had pushed the Fermi level back.", "At a charge of +3, where it isn't stable, the last carriers may be the band's own, which only so small a cell holds near the defect. By this method, one electron traps itself in the perfect crystal by 0.26 eV, which is more than a shallow level here binds it. So it may trap itself beside the defect too, and that level be deeper. Only its likeliest places were calculated, so a lower one may have been missed. Only the nearest neighbours are listed, so longer bonds may be left out. In such a compound of Ti, HSE06's gap may be too wide as well as too narrow, and the levels' depths err with it. The edges' error also passes into the formation energies of charged states, and of those with a shallow or localised carrier."]}, "run_times": {"this_property": ["Our DFT code, r²SCAN single point, 6 runs: from 19 s (30 atoms, 36 k-points) to 5.0 min (91 atoms, 1 k-point, charged cell) on 4 vCPUs (Intel Xeon), summing to 13 min.", "Our DFT code, HSE06 single point with band energies (30 atoms, 36 k-points, bands at 2 k-points): 6.9 min on 16 vCPUs (Intel Xeon).", "Our DFT code, r²SCAN single point with band energies (30 atoms, 60 k-points, bands at 4 k-points): 11 s on 16 vCPUs (Intel Xeon).", "Our DFT code, r²SCAN single point with band energies (30 atoms, 60 k-points, bands at 13 k-points): 1.8 min on 4 vCPUs (Intel Xeon).", "Our DFT code, r²SCAN DFPT Γ-point phonons, permittivity and Born charges with their ground state (30 atoms, 60 k-points, 80-point k-mesh for the field's response in a reduced basis): 2.3 h on 16 vCPUs (AMD EPYC).", "pydefect, finite-size charge corrections, 17 runs: 2 to 3 s each on 4 vCPUs, summing to 41 s.", "Its runs, timed or not, include those on the perfect crystal, and any on an element, but not those behind its hull of competing phases."]}}